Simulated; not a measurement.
{"formula": "MnSO4", "space_group": "Pmn2_1", "property": "band gap", "method": {"name": "HSE06, without phonons or spin–orbit coupling", "program": "dft"}, "notes": ["Whether the gap is direct is judged in the zone of the magnetic cell, which is twice as large as the crystal's primitive cell and folds its bands.", "Excitations within a partly filled d shell can absorb light far below this gap.", "The remaining notes are on the crystal's structure and ground state.", "r²SCAN+U can choose the wrong magnetic order, or give one to a crystal that really has none."], "values": {"band_gap_eV": 6.11, "gap_type": "indirect", "least_direct_gap_eV": 6.36, "sizes_of_the_largest_moments_within_atomic_spheres_μB": {"Mn": 4.28}}, "measured": ["Measured on MnSO4 (Cmcm): ordered moment 4.8 μB (for Mn, 4.2 K, neutron powder diffraction).", "Measured on MnSO4 (CrVO4 type): ordered moment 4.8 μB (for Mn, neutron diffraction)."], "structure": {"cell": {"a": 6.218, "b": 4.739, "c": 4.711}, "sites": [["Mn", "2a", 0, 0.099, 0], ["S", "2a", 0, 0.6669, 0.4481], ["O", "2a", 0, 0.3694, 0.3668], ["O", "2a", 0, 0.6967, 0.7582], ["O", "4b", 0.1899, 0.8155, 0.3218]], "relaxed_in": "r²SCAN+U (U = 1.7 eV on Mn)", "starting_structure": "a calculated one from the Open Quantum Materials Database"}, "ground_state": {"method": "r²SCAN+U", "program": "dft", "energy_above_hull_meV_per_atom": 11, "band_gap_eV": 4.99, "magnetic_order": "antiferromagnetic"}, "notes_on_the_results": {"notes": ["The remaining notes are on the crystal's structure and ground state.", "The crystal lies 11 meV per atom above another structure of this formula, a measured one (COD 1538523) in space group Cmcm."], "on_the_method": {"known_error": "We have no test on such salts of divalent manganese, and in our tests on ten ionic halides without moments, to which it gave 4 to 6 eV, HSE06 was 1.1 to 2.6 eV narrower than the measured band gap."}}, "run_times": {"this_property": ["HSE06 single point with band energies (24 atoms, 16 k-points, bands at 10 k-points, spin-polarised): 54 s on 16 vCPUs (AMD EPYC)."]}}